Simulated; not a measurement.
{"formula": "KHPO3F", "space_group": "P2_1", "property": "band gap", "method": {"name": "HSE06, without phonons or spin–orbit coupling, but for the values that name the coupling", "program": "dft"}, "structure": {"cell": {"a": 7.207, "b": 14.023, "c": 7.669, "beta": 90.55}, "sites": [["K", "2a", 0.0029, 0, 0.194], ["K", "2a", 0.3074, 0.4946, 0.2791], ["K", "2a", 0.3052, 0.7368, 0.5946], ["K", "2a", 0.3778, 0.2661, 0.9251], ["H", "2a", 0.0418, 0.3176, 0.6198], ["H", "2a", 0.0715, 0.0972, 0.5206], ["H", "2a", 0.1812, 0.8493, 0.9214], ["H", "2a", 0.3606, 0.9458, 0.4127], ["P", "2a", 0.1469, 0.7372, 0.1206], ["P", "2a", 0.1942, 0.9925, 0.7173], ["P", "2a", 0.1977, 0.2559, 0.4048], ["P", "2a", 0.4547, 0.5093, 0.7811], ["O", "2a", 0.0048, 0.2993, 0.8084], ["O", "2a", 0.0412, 0.0456, 0.6117], ["O", "2a", 0.0798, 0.3355, 0.4957], ["O", "2a", 0.0852, 0.1666, 0.3788], ["O", "2a", 0.1047, 0.9426, 0.8669], ["O", "2a", 0.2381, 0.7845, 0.9569], ["O", "2a", 0.2897, 0.6967, 0.2399], ["O", "2a", 0.3057, 0.2959, 0.2594], ["O", "2a", 0.3268, 0.9359, 0.6093], ["O", "2a", 0.3395, 0.546, 0.6331], ["O", "2a", 0.3608, 0.4631, 0.9311], ["O", "2a", 0.3784, 0.9454, 0.2818], ["F", "2a", 0.0419, 0.6495, 0.0326], ["F", "2a", 0.3144, 0.0768, 0.7965], ["F", "2a", 0.343, 0.2297, 0.5565], ["F", "2a", 0.4362, 0.0992, 0.1426]], "relaxed_in": "r²SCAN", "starting_structure": "a measured one from the Crystallography Open Database"}, "values": {"band_gap_eV": 7.18, "gap_type": "direct", "valence_top_at": "Γ", "conduction_bottom_at": "Γ", "least_direct_gap_eV": 7.18, "band_gap_with_spin_orbit_eV": 7.18}, "ground_state": {"method": "r²SCAN", "program": "dft", "energy_above_hull_meV_per_atom": 0, "band_gap_eV": 6.04, "magnetic_order": "none"}, "notes_on_the_results": {"notes": ["Spin–orbit coupling doesn't change the gap in r²SCAN on this structure, and so is taken not to change HSE06's."], "on_the_method": {"known_error": "In our tests on 19 crystals other than halides to which it gave over 6 eV, HSE06 missed the measured gap, mostly an edge of absorption, by 0.65 eV on average, and was usually too narrow."}}, "run_times": {"this_property": ["HSE06 single point with band energies (56 atoms, 8 k-points, bands at 4 k-points): 27 s on 32 vCPUs (AMD EPYC).", "r²SCAN+SOC single point with band energies (56 atoms, 18 k-points, with a search for the band edges over many further k-points): 5.0 min on 16 vCPUs (AMD EPYC).", "Together these used 95 vCPU-minutes.", "Of these, the runs added for a study of the band edges with spin–orbit coupling (methods run: r²SCAN+SOC) used 80 vCPU-minutes.", "A calculation may also rest on runs that weren't added for it."]}}